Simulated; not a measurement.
{"formula": "Gd2NiRhB2N2", "space_group": "P-4m2", "property": "relaxed structure and formation energy", "method": {"name": "r²SCAN", "program": "dft", "known_error": "On compounds other than oxides and halides in our tests, it missed measured formation enthalpies by 0.06 eV per atom and volumes by 1.6% on average. Its competing phases and elements may have used any of our builds. Put on one zero, their energies agreed within 0.13 meV per atom in nine of ten, but about one magnetic run in fifty ended in another state."}, "notes": ["A learned potential took the relaxation's first steps, and DFT finished it. No distortion of lower symmetry was looked for, except any that an order of spins or orbitals brings, so the crystal may be unstable against one.", "The hull is built from a list of measured and predicted phases of these elements, in the same method. Most of those were relaxed by a learned potential and then loosely by DFT, which in a few left the potential's cell as it was.", "In our tests the cohesive energies of 22 transition metals missed by 0.4 eV per atom on average, and a compound carries its elements' errors in proportion.", "The states at the Fermi level are averaged over about 0.1 eV.", "Our list of phases has no other structure of this formula, so none was compared.", "r²SCAN can choose the wrong magnetic order in a metal."], "values": {"formation_energy_eV_per_atom": -1.219, "energy_above_hull_meV_per_atom": 0, "cohesive_energy_eV_per_atom": 6.23, "band_gap_eV": 0.0, "states_at_fermi_level_per_eV_per_atom": 0.32, "unenhanced_sommerfeld_coefficient_mJ_per_K2_per_mol_of_atoms": 0.76, "density_g_per_cm3": 8.93, "volume_Å3_per_atom": 12.22, "magnetic_order": "antiferromagnetic", "kind_of_order_is_decided_in_this_method": true, "net_moment_μB_per_formula_unit": 0.0, "dimensions_of_bonding": 3, "is_polar": false, "nearest_neighbours_Å": {"B–N": 1.47, "Ni–B": 2.15, "Rh–B": 2.15, "Gd–N": 2.37}, "neighbours": {"Gd": "5 N (1 at 2.37 and 4 at 2.55 Å), 4 B at 2.88 Å, 2 Ni at 3.10 Å, 2 Rh at 3.10 Å and 8 Gd (4 at 3.57 and 4 at 3.60 Å)", "Ni": "4 B at 2.15 Å, 4 Rh at 2.54 Å and 4 Gd at 3.10 Å [NiB₄ tetrahedron]", "Rh": "4 B at 2.15 Å, 4 Ni at 2.54 Å and 4 Gd at 3.10 Å [RhB₄ tetrahedron]", "B": "1 N at 1.47 Å, 2 Ni at 2.15 Å and 2 Rh at 2.15 Å", "N": "1 B at 1.47 Å and 5 Gd (1 at 2.37 and 4 at 2.55 Å)"}, "shortest_distances_of_other_pairs_Å": {"Ni–Ni": 3.6, "Rh–Rh": 3.6}, "lowest_mixture_of_other_formulas": [{"formula": "GdNiBN", "space_group": "P4/nmm", "share_of_atoms": 0.5, "formation_energy_eV_per_atom": -1.144, "structure_is_by_analogy": true}, {"formula": "GdRhBN", "space_group": "P4/nmm", "share_of_atoms": 0.5, "formation_energy_eV_per_atom": -1.252, "structure_is_from": "OQMD"}], "energy_above_that_mixture_meV_per_atom": -21}, "structure": {"cell": {"a": 3.598, "c": 7.549}, "sites": [["Gd", "2g", 0, 0.5, 0.3344], ["Ni", "1a", 0, 0, 0], ["Rh", "1b", 0.5, 0.5, 0], ["B", "2g", 0, 0.5, 0.8433], ["N", "2g", 0, 0.5, 0.648]], "relaxed_in": "r²SCAN", "before_relaxation": {"source": "a calculated one from the Open Quantum Materials Database", "space_group": "P-4m2", "cell": {"a": 3.6, "c": 7.555}, "sites": [["Gd", "2g", 0, 0.5, 0.3349], ["Ni", "1a", 0, 0, 0], ["Rh", "1b", 0.5, 0.5, 0], ["B", "2g", 0, 0.5, 0.8418], ["N", "2g", 0, 0.5, 0.6468]]}}, "notes_on_the_results": {"notes": ["Through its 5 N, Gd shares edges with 8 Gd, and corners with 4 Gd (Gd–N–Gd 174°). That count leaves out Ni, Rh and B.", "The formation energy is relative to ferromagnetic hcp Gd, ferromagnetic fcc Ni, fcc Rh, α-rhombohedral B and N₂ molecules."]}, "run_times": {"relaxation_and_ground_state": ["The learned potential PET-OMat, first guess at the structure, which DFT may not use (8 atoms): 9 s on 4 vCPUs (Intel Xeon).", "r²SCAN single point, 7 runs (spin-polarised): from 18 s (8 atoms, 100 k-points) to 93 s (8 atoms, 968 k-points) on 4 vCPUs (Intel Xeon), summing to 5.6 min.", "r²SCAN single point, 4 runs (spin-polarised): from 16 s (16 atoms, 216 k-points, light settings) to 86 s (16 atoms, 484 k-points) on 16 vCPUs (Intel Xeon), summing to 3.0 min.", "r²SCAN relaxation, 2 runs (spin-polarised): 25 s (16 atoms, 484 k-points, 4 steps) and 33 s (8 atoms, 384 k-points, 5 steps) on 16 vCPUs (Intel Xeon).", "r²SCAN single point with band energies (16 atoms, 484 k-points, bands at 123 k-points, spin-polarised): 64 s on 16 vCPUs (Intel Xeon).", "Together these used 1.7 vCPU-hours."]}}